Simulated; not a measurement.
{"formula": "Cu2Ga2SeS3", "space_group": "C2", "property": "electronic permittivity and Born charges", "method": {"name": "HSE06 perturbation theory, with the ions held, on the structure from r²SCAN", "program": "dft", "known_error": "In our tests of HSE06 on 19 crystals without moments, the electronic permittivity was typically 2% from the measured one, and at worst 35% too low."}, "notes": ["The structure's stability wasn't tested in HSE06.", "The remaining notes are on the crystal's structure and ground state.", "r²SCAN puts Cu's and Ag's filled d levels too high, so such a compound's gap is typically 0.6 to 1.1 eV too narrow, and can close."], "caution": "Some of these results are doubtful; see the notes after them.", "structure": {"cell": {"a": 11.927, "b": 5.38, "c": 5.398, "beta": 116.68}, "sites": [["Cu", "4c", 0.1324, 0, 0.868], ["Ga", "4c", 0.1267, 0.4803, 0.3825], ["Se", "2a", 0, 0.7442, 0], ["S", "2b", 0, 0.2351, 0.5], ["S", "4c", 0.2498, 0.2353, 0.2522]], "relaxed_in": "r²SCAN", "starting_structure": "a calculated one from the Open Quantum Materials Database"}, "values": {"electronic_permittivity": null, "refractive_index": null, "principal_refractive_indices": null, "birefringence": null, "reflectance_below_the_gap": null, "electronic_polarisability_Å3_per_formula_unit": null, "electronic_permittivity_tensor": null, "born_charges_e": null}, "ground_state": {"method": "r²SCAN", "program": "dft", "energy_above_hull_meV_per_atom": 5, "magnetic_order": "none"}, "notes_on_the_results": {"notes": ["The numbers that follow are only as calculated, and are too unsure to count as results. The response to a field didn't converge with the k-points of our usual mesh, and no finer one was run.", "Electronic permittivity ε∞, with the ions held: 6.46 along b, and from 6.47 to 6.57 in the plane of a and c, with a mean of 6.50. Well below the gap and above the vibrations, the mean gives a refractive index of 2.549, and the birefringence is 0.023.", "Born charges in e, as means over directions: Cu +0.76, Ga +2.74, Se −1.55 (principal values −2.19, −1.37 and −1.11), S1 −1.83 (principal values −2.64, −1.61 and −1.23), S2 −1.81 (principal values −2.60, −1.60 and −1.23).", "Where the gap without exact exchange is narrow or closed, as it is here, HSE06's electronic permittivity can be far off."]}, "run_times": {"this_property": ["HSE06 single point (8 atoms, 48 k-points): 42 s on 16 vCPUs (AMD EPYC).", "HSE06 DFPT permittivity and Born charges with their ground state (8 atoms, 48 k-points): 6.7 min on 16 vCPUs (AMD EPYC).", "Together these used 2.0 vCPU-hours."]}}